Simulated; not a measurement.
{"formula": "CsSc5S8", "space_group": "C2/m", "property": "orbital make-up of the electronic states", "method": {"name": "r²SCAN, with Löwdin's projections of the states", "program": "our DFT code", "known_error": "In our tests on 61 crystals, our DFT code and VASP agreed within 0.05 eV on a centre and 1 point on a share nine times in ten, but another choice of orbitals often changes a share by 10 to 60% of itself, and typically moves a centre by 0.1 eV, or by 0.3 for an early metal's d and 0.7 for a metal's p."}, "notes": ["Our DFT code projects the states on free atoms' orbitals, made orthogonal by Löwdin's method, and our own script averages over energy, so counts and shares are approximate.", "A shell's centre is the mean energy of the middle 80% of its filled states, over all its element's atoms, and its marks are the means around their 10% and 90% points. Its count includes its share of the bonds, so a formally empty shell has one too.", "Energies are from the valence-band top, and states are counted down to −17 eV. A shell may have gaps between its marks, so its centre is a mean and needn't be a level. Weight in a distant band can pull a mark far out, and the centre too.", "The shares of the highest filled and the lowest empty state are means over any states that are degenerate with them. Those within 0.3 eV can differ, since a flatter band nearby can outweigh that state.", "The rest of the states lies in shells that aren't named, such as most elements' outer s, or in no orbital, as between the atoms. Most metals' empty p shells aren't projected on, so their neighbours' counts and shares take in part of that weight.", "The empty d shell of Cs isn't projected on, so the other atoms' shares take in part of that weight.", "The d shell of Sc is wide enough to take in part of the neighbours' states, so its weight in the filled states can be too high.", "These states are calculated without spin–orbit coupling, which would split Cs 5p.", "The remaining notes are on the crystal's structure and ground state.", "The gap in r²SCAN is typically 20 to 30% too narrow, by our tests."], "structure": {"cell": {"a": 19.163, "b": 3.744, "c": 9.324, "beta": 104.41}, "sites": [["Cs", "2a", 0, 0, 0], ["Sc", "2d", 0, 0.5, 0.5], ["Sc", "4i", 0.1574, 0, 0.4653], ["Sc", "4i", 0.2047, 0, 0.8416], ["S", "4i", 0.0778, 0, 0.6504], ["S", "4i", 0.2658, 0, 0.3469], ["S", "4i", 0.3301, 0, 0.0108], ["S", "4i", 0.4146, 0, 0.6753]], "relaxed_in": "r²SCAN", "starting_structure": "a calculated one from the Alexandria database"}, "values": {"filled_shells": {"Cs 5p": {"electrons_per_atom": 6.0, "centre_eV": -7.71, "lower_mark_eV": -8.3, "upper_mark_eV": -7.3}, "Sc 3d": {"electrons_per_atom": 1.6, "centre_eV": null, "lower_mark_eV": null, "upper_mark_eV": -1.1}, "S 3p": {"electrons_per_atom": 4.8, "centre_eV": -2.0, "lower_mark_eV": -3.5, "upper_mark_eV": -0.8}}, "shares_within_0.3_eV_of_the_valence_band_top_percent": {"S 3p": 93, "Sc 3d": 5, "the rest": 2}, "shares_within_0.3_eV_of_the_conduction_band_bottom_percent": {"Sc 3d": 84, "S 3p": 8, "the rest": 8}, "shares_of_the_highest_filled_state_percent": {"S 3p": 97, "Sc 3d": 1, "the rest": 1}, "shares_of_the_lowest_empty_state_percent": {"Sc 3d": 86, "S 3p": 6, "the rest": 8}}, "ground_state": {"method": "r²SCAN", "program": "our DFT code", "energy_above_hull_meV_per_atom": 2, "magnetic_order": "none"}, "notes_on_the_results": {"notes": ["Part of Sc 3d lies far down, among the s bands, which pull its lower mark down to −9.0 eV, and can pull its centre too, which comes out at −2.55 eV, so neither is given as a value.", "The highest energy at which Cs 5p holds most of the states is −7.04 eV, and the next band begins 2.80 eV above that."]}, "run_times": {"this_property": ["Our DFT code, r²SCAN single point with density of states (14 atoms, 147 k-points, 1,350-point k-mesh for the density of states): 48 s on 16 vCPUs (AMD EPYC)."]}}